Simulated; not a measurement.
{"formula": "Nb2MoO8", "space_group": "P1", "property": "point defect", "of": {"defect": "interstitial H"}, "method": {"name": "HSE06 supercell at one k-point, with the atoms held where r²SCAN left them after a search in PBEsol, and corrected for its size", "program": "VASP 6.6.1, with our DFT code for the band gap and the permittivities, and pydefect 0.10.1 for the correction", "known_error": "Hydrogen's levels were 0.09 eV from measured ones on average in eight semiconductors, though in wide gaps it came out deep where a shallow state is also seen."}, "notes": ["Charges from +1 to −1 were calculated, in a supercell of 88 atoms whose images lie 11.1 Å apart. There, at one mean-value k-point, away from Γ, VASP relaxed eleven defect structures with PBEsol, and then, with r²SCAN, the best at each charge that the defect held. A relaxation stops, often at its first step in the second functional, once it is predicted to gain under 4 meV more in the first or 8 meV in the second, and that gain is counted. One that runs out of steps may have up to 50 meV left. The size correction (after Kumagai and Oba) uses a static permittivity of 11 to 36 by axis.", "Only its likeliest places were calculated, so a lower one may have been missed. Only the nearest neighbours are listed, so longer bonds may be left out.", "In such a compound of Mo and Nb, HSE06's gap may be too wide as well as too narrow, and the levels' depths err with it.", "The remaining notes are on the crystal's structure and ground state.", "The gap in r²SCAN is typically 20 to 30% too narrow, by our tests."], "caution": "Some of these results are doubtful; see the notes after them.", "structure": {"cell": {"a": 3.855, "b": 3.982, "c": 10.274, "alpha": 89.59, "beta": 79.19, "gamma": 89.85}, "sites": [["Nb", "1a", 0, 0, 0], ["Nb", "1a", 0.3686, 0.1323, 0.2625], ["Mo", "1a", 0.2764, 0.1532, 0.6317], ["O", "1a", 0.1059, 0.0658, 0.8135], ["O", "1a", 0.238, 0.5828, 0.6315], ["O", "1a", 0.2877, 0.0742, 0.4492], ["O", "1a", 0.3681, 0.5784, 0.2603], ["O", "1a", 0.4761, 0.0607, 0.0486], ["O", "1a", 0.7226, 0.0939, 0.6315], ["O", "1a", 0.8936, 0.072, 0.2135], ["O", "1a", 0.9983, 0.5542, 0.0014]], "relaxed_in": "r²SCAN", "starting_structure": "a calculated one from the Alexandria database"}, "values": {"host_band_gap_eV": 3.29, "stable_charges": [1, 0], "further_charges_may_be_stable": true, "transition_levels": [{"charges": "+1/0", "above_valence_band_eV": null, "below_conduction_band_eV": null}]}, "ground_state": {"method": "r²SCAN", "program": "our DFT code", "energy_above_hull_meV_per_atom": 14, "magnetic_order": "none"}, "notes_on_the_results": {"notes": ["VASP then ran HSE06 on three of the defect's structures and on the perfect cell, with the atoms held. Those are the states that were stable in r²SCAN or might become so, and the hybrid hasn't tested any other charge. The valence-band top is the perfect cell's highest level, moved by r²SCAN's step from its k-point to the true top, and the gap of 3.3 eV is HSE06's by our DFT code.", "As the Fermi level rises through the gap, the defect's charge goes from +1 to 0. (+1/0) isn't settled: at a charge of 0, not every starting structure settled in the search for a distortion that traps its electron. It isn't known whether the defect can turn negative.", "Counting from the valence-band top, the study from r²SCAN's energies, in the same gap, has (+1/0) not settled.", "At a charge of +1, it has 1 O at 0.98 Å.", "At a charge of 0, HSE06 leaves a force of 1.0 eV/Å, net of any in the perfect cell, on an atom of a localised state that misses being stable by 0.20 eV, so that state might gain up to some tenths of an eV by relaxing.", "These further numbers aren't settled. Another state at a charge of 0 isn't counted, since some of the charge is in a band. If it is counted, then by HSE06's own states, at +1 and 0, (+1/0) lies 0.07 eV inside the conduction band. The energy of so spread an electron depends on the cell. At its one k-point, the perfect crystal's lowest empty level lies 0.23 eV above the conduction-band bottom, and the electron gains up to 0.11 eV by exchange with itself."]}, "run_times": {"this_property": ["Our DFT code, r²SCAN single point (11 atoms, 60 k-points): 9 s on 4 vCPUs (AMD EPYC).", "Our DFT code, HSE06 single point with band energies (11 atoms, 60 k-points, bands at 4 k-points): 82 s on 16 vCPUs (AMD EPYC).", "Our DFT code, r²SCAN single point with band energies (11 atoms, 128 k-points, bands at 4 k-points): 18 s on 4 vCPUs (AMD EPYC).", "Our DFT code, r²SCAN DFPT Γ-point phonons, permittivity and Born charges with their ground state (11 atoms, 112 k-points, further k-points of its own for the field's response): 43 s on 16 vCPUs (AMD EPYC).", "pydefect, finite-size charge corrections, 16 runs: 2 to 6 s each on 4 vCPUs (AMD EPYC), summing to 48 s.", "Its runs, timed or not, include those on the perfect crystal, and the semilocal search for the defect's structures."]}}